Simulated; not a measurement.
{"formula": "Ti3SiC2", "space_group": "P6_3/mmc", "property": "relaxed structure and ground state", "method": {"name": "LDA", "program": "dft", "in_general": "The crystal is relaxed with density functional theory in a plane-wave PAW code, using LDA, the local density approximation, with spin. DFT starts from a learned potential's guess (PET-MAD or PET-OMat) where that lies near the starting structure, and from the starting structure too where the guess goes far. A few collinear magnetic orders are tried wherever a moment survives, and the relaxation keeps the starting symmetry unless such an order lowers it. All this is at 0 K, for perfectly ordered crystals, without zero-point energy, spin–orbit coupling, a Hubbard U or long-range dispersion forces.", "caveats": ["Its PAW files were made for PBE, and in tests two programs' LDA formation energies typically differed by 0.01 eV per atom, and by 0.02 in oxides."]}, "structure": {"cell": {"a": 3.021, "c": 17.434}, "sites": [["Ti", "2a", 0, 0, 0], ["Ti", "4f", "1/3", "2/3", 0.1349], ["Si", "2b", 0, 0, 0.25], ["C", "4f", "1/3", "2/3", 0.5722]], "relaxed_in": "LDA", "starting_structure": "a measured one from the Crystallography Open Database", "before_relaxation": {"space_group": "P6_3/mmc", "cell": {"a": 3.058, "c": 17.623}, "sites": [["Ti", "2a", 0, 0, 0], ["Ti", "4f", "1/3", "2/3", 0.1355], ["Si", "2b", 0, 0, 0.25], ["C", "4f", "1/3", "2/3", 0.5722]]}}, "values": {"volume_Å3_per_atom": 11.48, "density_g_per_cm3": 4.72, "formation_energy_eV_per_atom": -0.934, "band_gap_eV": 0.0, "magnetic_order": "none"}, "measured": ["Measured at an unlisted temperature: a = 3.058 Å and c = 17.623 Å (Kisi et al., Journal of Physics and Chemistry of Solids, 1998; COD 9009647). The relaxed volume is 3.5% smaller. In the measured cell, the relaxed fractional coordinates put every atom within 0.02 Å of its measured place."], "notes_on_the_results": {"notes": ["Relaxed Ti₃SiC₂: space group P6_3/mmc, 12 atoms in the primitive cell, 11.48 Å³ per atom, 4.72 g/cm³", "Neighbours: Ti1 has 6 C at 2.15 Å and 12 Ti (6 at 2.93 and 6 at 3.02 Å) [TiC₆ octahedron]. Ti2 has 3 C at 2.06 Å, 3 Si at 2.66 Å and 9 Ti (3 at 2.93 and 6 at 3.02 Å). Si has 6 Ti at 2.66 Å. C has 6 Ti (3 at 2.06 and 3 at 2.15 Å) [CTi₆ octahedron, angles 88 to 94°]. The shortest Si–Si distance is 3.02 Å.", "Formation energy: −0.934 eV per atom, from ω-Ti (space group P6/mmm; LDA puts this form 24 meV per atom lower than hcp Ti), Si (space group Fd-3m) and graphite (space group P6_3/mmc).", "Magnetism: no moments. No lower state came from starting with parallel spins.", "Band gap (LDA): none, so it is a metal. The density of states at the Fermi level, averaged over about 0.1 eV, is 0.34 per eV per atom."]}, "run_times": {"this_calculation": ["LDA single point, 5 runs (12 atoms): from 3 s (288 k-points, light settings) to 12 s (288 k-points, spin-polarised, light settings) on 4 vCPUs (AMD EPYC), summing to 42 s.", "LDA relaxation (12 atoms, 432 k-points, 6 steps): 24 s on 4 vCPUs (AMD EPYC).", "LDA single point with band energies (12 atoms, 507 k-points, bands at 162 k-points): 11 s on 4 vCPUs (AMD EPYC).", "Together these used 5.1 vCPU-minutes."]}}